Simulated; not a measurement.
{"formula": "K2CrO4", "space_group": "Pnma", "property": "the electronic and static permittivities, Born charges and optical vibrations at Γ", "method": {"name": "the dielectric response, starting from the crystal as relaxed in PBEsol", "program": "our DFT code", "run_in": "PBEsol", "as_run": ["Our DFT code calculated the response to a field and the vibrations at Γ by perturbation theory in PBEsol, for the relaxed crystal."], "by_quantity": ["birefringence: PBEsol, of the electrons alone, at long wavelengths; in size", "refractive index: PBEsol, of the electrons alone, at long wavelengths"], "in_general": "Perturbation theory gives the electronic permittivity and, except in most magnets, the Born charges. Where it can't take the ground state's functional, another stands in. Harmonic vibrations give the ions' part. Against measurements, r²SCAN's electronic permittivity was typically 5% off (HSE06's 2%), at worst 31% high or 66% low, and the top frequency 3%. Across 120 crystals, r²SCAN's static permittivity was typically 4% off below 20, and 21% above. Our DFT code gives the electrons' response and force constants. A repeat uses VASP. Our own scripts take slopes where runs give only forces or Berry phases, impose symmetry and sum rules, find the modes, and apply Gonze and Lee's formulas."}, "notes": ["Our DFT code calculated the response to a field and the vibrations at Γ by perturbation theory in PBEsol, for the relaxed crystal."], "caution": "Some of these results are doubtful; see the notes after them.", "values": {"electronic_permittivity": 2.83, "static_permittivity": 8.4, "refractive_index": 1.682, "birefringence": 0.02, "lowest_optical_vibration_at_Γ_in_cm⁻¹": -20, "highest_vibration_at_Γ_without_the_longitudinal_shift_in_cm⁻¹": 958, "highest_vibration_at_Γ_with_the_longitudinal_shift_in_cm⁻¹": 977}, "structure": {"cell": {"a": 7.612, "b": 5.859, "c": 10.349}, "sites": [["K", "4c", 0.0093, 0.25, 0.1981], ["K", "4c", 0.3358, 0.25, 0.9201], ["Cr", "4c", 0.273, 0.25, 0.5787], ["O", "4c", 0.1968, 0.25, 0.4294], ["O", "4c", 0.4882, 0.25, 0.5778], ["O", "8d", 0.2, 0.0208, 0.6531]], "relaxed_in": "PBEsol", "starting_structure": "a measured one from the Crystallography Open Database"}, "notes_on_the_results": {"notes": ["Electronic permittivity ε∞, with the ions held: 2.85 along a, 2.85 along b and 2.79 along c, with a mean of 2.83. Well below the gap and above the vibrations, the mean gives a refractive index of 1.682, and the birefringence is 0.020.", "Born charges in e, as means over directions: K1 +1.33, K2 +1.22 (principal values +1.07, +1.19 and +1.41), Cr +2.62, O1 −1.30 (principal values −2.47, −0.73 and −0.71), O2 −1.25 (principal values −2.58, −0.60 and −0.57), O3 −1.31 (principal values −2.56, −0.70 and −0.66).", "Static permittivity, with the ions free and the cell held: 6.07 along a, 10.3 along b and 8.92 along c, with a mean of 8.42. Of the 5.59 that the ions add to the mean, 1.27 comes from the vibration at 100 cm⁻¹ (kinetic energy 64% K and 27% O), 0.72 from that at 87 cm⁻¹ (69% K, 19% O and 12% Cr) and 0.63 from that at 44 cm⁻¹ (91% O). No mean frequency of the polar vibrations is given, since the lowest vibration came out imaginary.", "Optical vibrations at Γ, without the longitudinal shift, run from 20i to 958 cm⁻¹, and number 81. The lowest one's kinetic energy is 56% O, 31% K and 12% Cr, and the highest one's 69% O and 31% Cr. With the field that a long polar wave brings, the highest frequency in any direction is 977 cm⁻¹.", "The lowest frequency is too near zero to tell whether the crystal would distort, since for such a vibration a real one under 27 cm⁻¹ can't be told from an imaginary one.", "By site, the lowest vibration's kinetic energy is 37% O2, 19% O3, 19% K2, 13% K1 and 12% Cr."], "on_the_method": {"caveats": ["No mean frequency of the polar vibrations is given, since the lowest vibration came out imaginary.", "The lowest frequency is too near zero to tell whether the crystal would distort, since for such a vibration a real one under 27 cm⁻¹ can't be told from an imaginary one."]}}, "run_times": {"this_calculation": ["Our DFT code, PBEsol DFPT Γ-point phonons, permittivity and Born charges with their ground state (28 atoms, 24 k-points): 9.7 min on 16 vCPUs (Intel Xeon)."]}}